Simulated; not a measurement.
{"formula": "Ga7AlAs8", "space_group": "F-43m", "property": "a dopant's or impurity's charge states, levels and formation energy", "of": {"defect": "K on Al's site"}, "series": ["Guests on Al's site in Ga7AlAs8 (F-43m)", "K on Al's site in different crystals"], "results": {"r²SCAN": {"method": {"name": "r²SCAN supercell at one k-point, searched from several starting structures in PBEsol, corrected for its size, and set against HSE06's band edges", "program": "VASP 6.6.1 for the supercells and the alignment of the band edges, and our DFT code for the host's permittivities, gap in HSE06 and competing phases, with our own scripts for the search, the relaxations and the size correction", "known_error": "As it's run here, against 16 measured levels of s and p elements on a site (12 in Si or Ge), this method was 0.09 eV off on average, or 7% of the gap (34% at worst), where guessing mid-gap is 31% off. That passed our mark. It gave no value for 2 more. The tests of the method as it's run here weren't blind: the calculation, and our rules for which values count, were refined after results on those cases had been seen, though nothing was fitted to them. Localised holes have come out as much as 0.8 eV too deep, which for Zn in Ga₂O₃ was 108% of the measured depth. Formation energies were checked only for 8 interstitial 3d metals in Si, and were 0.43 eV (16%) from measured ones on average, and mostly too low.", "formation_energies": "They are VASP's, all raised by 0.01 eV, which is our DFT code's difference from it on single points at a charge of −2, each with its own elements. That is because VASP's PAW files here are lighter."}, "values": {"host_band_gap_in_HSE06_eV": 1.48, "stable_charges": [0, -1, -2], "transition_levels": [{"charges": "0/-1", "above_valence_band_eV": null, "below_conduction_band_eV": null}, {"charges": "-1/-2", "rests_on": "the carrier's orbital in the distorted cell without it, which avoids self-interaction", "above_valence_band_eV": 0.9, "below_conduction_band_eV": 0.59, "kind": "hole localised at the defect"}], "formation_energy_with_fermi_level_at_valence_band_top_eV": {"+2": 4.25, "+1": 3.66, "0": 3.61, "-1": 4.29, "-2": 5.18}, "formation_energy_with_fermi_level_in_mid_gap_eV": 3.54, "growth_for_these_energies": {"favours_the_defect": "most", "chemical_potentials_from_elements_at_0_K_eV": {"K": -1.08, "Al": -1.06}, "in_equilibrium_with": ["solid GaAs from the Materials Project", "solid K₃As₇ from the Materials Project", "solid K₂Ga₂As₃ from the Materials Project", "solid AlAs from the Materials Project"]}, "unpaired_electrons": {"0": 0, "-1": 1, "-2": 0}}, "bader_charges": {"method": "Bader's partition of r²SCAN's density in our DFT code, on VASP's structures and spins, in units of e. They are usually much smaller than formal charges.", "by_the_cell's_charge": {"0": {"guest": 0.72, "atom_that_it_replaces": 2.1, "nearest_neighbours": [{"element": "Ga", "count": 4, "mean_charge": 0.73, "in_the_perfect_crystal": 0.77}, {"element": "As", "count": 4, "mean_charge": -0.73, "in_the_perfect_crystal": -1.11}]}, "−2": {"guest": 0.71, "atom_that_it_replaces": 2.1, "nearest_neighbours": [{"element": "Ga", "count": 2, "mean_charge": 0.67, "in_the_perfect_crystal": 0.77}, {"element": "As", "count": 4, "mean_charge": -0.81, "in_the_perfect_crystal": -1.11}]}}}, "second_code": {"method": "Our DFT code repeated the stable states in r²SCAN as single points on VASP's structures and spins, with its own PAW files and its own energies of the elements. It then searched each for a lower electronic state, with the spin free and the atoms held. The structures, the band edges, any change in a larger supercell and any hydrogen-like estimate are taken from the first calculation, so those aren't checked. For a localised carrier only the closed shell at its structure was repeated, since its energy is taken from that.", "levels_above_valence_band": {"(−1/−2)": {"VASP_eV": 0.9, "dft_eV": 0.89, "difference_as_percent_of_the_gap": -0.7}}, "formation_energy_from_the_elements_in_mid_gap": {"VASP_eV": 3.51, "dft_eV": 3.52, "difference_as_percent": 0.1}, "search_by_charge": {"0": "It found no state more than 0.05 eV lower.", "−2": "It found no state more than 0.05 eV lower."}}}, "HSE06": {"method": {"name": "HSE06 supercell at one k-point, with the atoms relaxed from where r²SCAN left them after a search in PBEsol, and from its own state with a further hole, and corrected for its size", "program": "Our DFT code, after the semilocal runs in VASP 6.6.1, with our own scripts for the search, the relaxations and the size correction", "known_error": "As it's run here, against 18 measured levels of s and p elements on a site (13 in Si or Ge), this method was 0.08 eV off on average, or 9% of the gap (36% at worst), and mostly too high, where guessing mid-gap is 32% off. That passed our mark. The tests of the method as it's run here weren't blind: the calculation, and our rules for which values count, were refined after results on those cases had been seen, though nothing was fitted to them. It usually binds a localised hole less deeply than the study in r²SCAN does."}, "values": {"host_band_gap_eV": 1.48, "stable_charges": [0, -1, -2], "transition_levels": [{"charges": "0/-1", "above_valence_band_eV": 0.71, "below_conduction_band_eV": 0.77}, {"charges": "-1/-2", "above_valence_band_eV": 0.82, "below_conduction_band_eV": 0.66}], "capture_of_a_carrier": {"charge_before": 0, "captures": "electron", "zero_phonon_line_eV": 0.77, "relaxation_energy_eV": 0.1, "mean_phonon_energy_meV": 22, "huang_rhys_factor": null, "classical_barrier_to_nonradiative_capture_eV": 1.07, "emission_peak_if_radiative_eV": 0.67}}}, "DD-RSH-CAM": {"method": {"name": "DD-RSH-CAM supercell at one k-point, with the atoms relaxed from where r²SCAN left them after a search in PBEsol, and from its own state with a further hole, and corrected for its size", "program": "Our DFT code, after the semilocal runs in VASP 6.6.1, with our own scripts for the search, the relaxations and the size correction", "known_error": "As it's run here, against 16 measured levels of s and p elements on a site (13 in Si or Ge), this method was 0.10 eV off on average, or 10% of the gap (42% at worst), and mostly too high, where guessing mid-gap is 31% off. That passed our mark. It gave no value for 2 more. The tests of the method as it's run here weren't blind: the calculation, and our rules for which values count, were refined after results on those cases had been seen, though nothing was fitted to them. Localised holes have come out over 1 eV too deep, which for Li in MgO is over 150% of the measured depth."}, "values": {"host_band_gap_eV": 1.71, "stable_charges": [0, -1, -2], "further_charges_may_be_stable": true, "transition_levels": [{"charges": "0/-1", "above_valence_band_eV": 0.75, "below_conduction_band_eV": 0.96}, {"charges": "-1/-2", "above_valence_band_eV": 0.88, "below_conduction_band_eV": 0.83}], "capture_of_a_carrier": {"charge_before": -1, "captures": "electron", "zero_phonon_line_eV": 0.83, "relaxation_energy_eV": 0.41, "mean_phonon_energy_meV": 14, "huang_rhys_factor": 28.7, "classical_barrier_to_nonradiative_capture_eV": 0.11, "emission_peak_if_radiative_eV": 0.42, "emission_width_at_300_K_eV": 0.35}}}}, "formation_energy_from_the_elements_in_mid_gap": {"about": "The guest comes from its element at 0 K, and any atom that it replaces returns to its own, so no compound limits their chemical potentials. The Fermi level is in the middle of HSE06's gap, and each method has its own lowest charge there. The elements have r²SCAN's structures and magnetic orders in each method, but for weak moments and moves worth under 0.05 eV, and any change that r²SCAN found in a larger supercell is added in each, unless the notes on HSE06 say otherwise. Unless it's noted otherwise, the r²SCAN and rev-vdW-DF2 values are VASP's, shifted by our DFT code's difference from it on single points in r²SCAN. The HSE06 value comes from the same code and supercells as its levels, with no dispersion forces. The rev-vdW-DF2 value comes from single points in VASP on r²SCAN's structures and spins, at each charge within 0.5 eV of the lowest in r²SCAN. HSE06's and rev-vdW-DF2's formation energies haven't been checked against measurements.", "r²SCAN": {"program": "VASP, shifted towards our DFT code", "charge": -1, "energy_eV": 3.52}, "HSE06": {"program": "our DFT code", "charge": -1, "energy_eV": 3.9, "by_charge_with_fermi_level_at_valence_band_top_eV": {"0": 3.93, "−1": 4.64, "−2": 5.46}}, "rev-vdW-DF2": {"no_value": "In r²SCAN the state in mid-gap has a localised carrier that this functional isn't expected to hold, so it wasn't run."}, "agreement": {"on_the_sign": "they agree", "spread_eV": 0.38, "spread_as_percent_of_the_mean_size": 10}}, "explaining_quantities": {"about": "These are for the first supercell, and the charges that came out stable, except those whose energy is only an estimate. Each functional relaxes from the last one's structure, and stops once it's predicted to gain under 8 meV more (16 in r²SCAN, after its first step), so distances may be a few hundredths of an Å off its own minimum, or still the last one's. One k-point can split bonds that should be equal, by as much as 6% for a soft centre in a narrow gap, and so a splitting of that size doesn't show a real distortion. A guest's move off its site may be false too. Orbitals are Kohn–Sham ones at the supercell's one k-point, which misses the band edges, and count from that functional's own valence-band top with no correction for the cell's charge, so they aren't transition levels. The nearest atoms needn't all be bonded.", "host_band_edges_on_r²SCAN's_structure_with_the_mean_potentials_aligned": {"r²SCAN": {"valence_band_top_eV": 0.0, "conduction_band_bottom_eV": 1.06}, "HSE06": {"valence_band_top_eV": -0.17, "conduction_band_bottom_eV": 1.31}}, "host_static_permittivity_in_r²SCAN_principal_values": [13.1, 13.1, 13.1], "r²SCAN": {"moments_and_shares": "within VASP's atomic spheres", "nearest_atoms_of_the_replaced_atom_Å": {"As": [2.45, 2.45, 2.45, 2.45]}, "by_charge": {"0": {"nearest_atoms_Å": {"As": [2.82, 2.82, 3.1, 3.11, 3.53], "Ga": [3.41, 3.42, 3.42, 3.42]}, "guest_off_its_site_Å": 1.2, "largest_move_of_a_host_atom_Å": 0.84, "the_cell's_moment_μB": 0, "highest_filled_orbital": {"eV": -0.02, "percent_on_the_guest": 3}, "lowest_empty_orbital": {"eV": 0.55, "percent_on_the_guest": 4}}, "-1": {"nearest_atoms_Å": {"As": [2.8, 2.81, 2.99, 3.03], "Ga": [3.38, 3.45]}, "guest_off_its_site_Å": 1.02, "largest_move_of_a_host_atom_Å": 1.0, "percent_of_the_trapped_carrier_on_the_guest": 5}, "-2": {"nearest_atoms_Å": {"As": [2.86, 2.87, 2.89, 3.0], "Ga": [3.26, 3.46, 3.5]}, "guest_off_its_site_Å": 0.98, "largest_move_of_a_host_atom_Å": 1.34, "the_cell's_moment_μB": 0, "highest_filled_orbital": {"eV": 0.29, "percent_on_the_guest": 4}, "lowest_empty_orbital": {"eV": 1.58, "percent_on_the_guest": 0}}}}, "HSE06": {"moments_and_shares": "Hirshfeld's and Voronoi's, in our DFT code", "nearest_atoms_of_the_replaced_atom_Å": {"As": [2.45, 2.45, 2.45, 2.45]}, "by_charge": {"0": {"nearest_atoms_Å": {"As": [2.82, 2.82, 3.05, 3.05], "Ga": [3.46, 3.47, 3.48, 3.48]}, "guest_off_its_site_Å": 1.1, "largest_move_of_a_host_atom_Å": 0.82, "the_cell's_moment_μB": 0, "highest_filled_orbital": {"eV": -0.11, "percent_on_the_guest": 2}, "lowest_empty_orbital": {"eV": 0.99, "percent_on_the_guest": 6}}, "-1": {"nearest_atoms_Å": {"As": [2.8, 2.81, 2.99, 3.01], "Ga": [3.39, 3.43]}, "guest_off_its_site_Å": 1.02, "largest_move_of_a_host_atom_Å": 1.03, "the_cell's_moment_μB": 1, "moment_on_the_guest_μB": 0.05, "highest_filled_orbital": {"eV": 0.26, "percent_on_the_guest": 4}, "lowest_empty_orbital": {"eV": 1.04, "percent_on_the_guest": 5}}, "-2": {"nearest_atoms_Å": {"As": [2.87, 2.87, 2.89, 2.99], "Ga": [3.28, 3.46, 3.49]}, "guest_off_its_site_Å": 0.98, "largest_move_of_a_host_atom_Å": 1.35, "the_cell's_moment_μB": 0, "highest_filled_orbital": {"eV": 0.24, "percent_on_the_guest": 3}, "lowest_empty_orbital": {"eV": 2.0, "percent_on_the_guest": 0}}}}, "DD-RSH-CAM": {"moments_and_shares": "Hirshfeld's and Voronoi's, in our DFT code", "nearest_atoms_of_the_replaced_atom_Å": {"As": [2.44, 2.44, 2.44, 2.44]}, "by_charge": {"+1": {"is_settled": false, "nearest_atoms_Å": {"As": [2.83, 2.83, 3.06, 3.12], "Ga": [3.41, 3.41, 3.47, 3.47]}, "guest_off_its_site_Å": 1.16, "largest_move_of_a_host_atom_Å": 0.84, "the_cell's_moment_μB": 1, "moment_on_the_guest_μB": 0.04, "highest_filled_orbital": {"eV": -0.13, "percent_on_the_guest": 2}, "lowest_empty_orbital": {"eV": 0.42, "percent_on_the_guest": 4}}, "0": {"nearest_atoms_Å": {"As": [2.82, 2.83, 3.06, 3.07], "Ga": [3.43, 3.43, 3.44, 3.44]}, "guest_off_its_site_Å": 1.18, "largest_move_of_a_host_atom_Å": 0.85, "the_cell's_moment_μB": 0, "highest_filled_orbital": {"eV": -0.09, "percent_on_the_guest": 2}, "lowest_empty_orbital": {"eV": 1.04, "percent_on_the_guest": 5}}, "-1": {"nearest_atoms_Å": {"As": [2.8, 2.81, 2.98, 3.0], "Ga": [3.38, 3.42]}, "guest_off_its_site_Å": 1.04, "largest_move_of_a_host_atom_Å": 1.05, "the_cell's_moment_μB": 1, "moment_on_the_guest_μB": 0.05, "highest_filled_orbital": {"eV": 0.28, "percent_on_the_guest": 4}, "lowest_empty_orbital": {"eV": 1.14, "percent_on_the_guest": 5}}, "-2": {"nearest_atoms_Å": {"As": [2.86, 2.87, 2.88, 2.98], "Ga": [3.27, 3.45, 3.48]}, "guest_off_its_site_Å": 1.0, "largest_move_of_a_host_atom_Å": 1.38, "the_cell's_moment_μB": 0, "highest_filled_orbital": {"eV": 0.26, "percent_on_the_guest": 3}, "lowest_empty_orbital": {"eV": 2.11, "percent_on_the_guest": 0}}}}}, "structure": {"host": {"relaxed_in": "r²SCAN", "relaxed_by": "our DFT code", "cell": {"a": 11.34}, "sites": [["Ga", "4a", 0, 0, 0], ["Ga", "24g", 0.0002, 0.25, 0.25], ["Al", "4b", 0.5, 0.5, 0.5], ["As", "16e", 0.3751, 0.3751, 0.3751], ["As", "16e", 0.875, 0.875, 0.875]], "starting_structure": "an ordered model of a disordered alloy, made by putting other elements into a structure from the Materials Project or the Crystallography Open Database and relaxing it with the learned potential PET-OMat"}, "defect_in_r²SCAN": {"supercell_vectors_Å": [[0.0, 11.34, 0.0], [-11.34, 0.0, 0.0], [0.0, 0.0, 11.34]], "the_16_nearest_atoms_from_the_guest_by_charge_Å": {"0": [["As", -1.97, -0.51, -1.95], ["As", 1.95, -0.52, 1.97], ["As", 1.28, 2.52, -1.28], ["As", -1.3, 2.52, 1.29], ["Ga", 2.99, -1.66, 0.05], ["Ga", -0.06, -1.65, -2.99], ["Ga", 0.04, -1.68, 2.98], ["Ga", -2.99, -1.68, -0.04], ["As", 1.38, -2.94, -1.38], ["As", -1.4, -2.96, 1.39], ["Ga", 2.77, 1.32, -2.78], ["Ga", -2.79, 1.32, 2.78], ["Ga", 2.91, 1.45, 2.91], ["Ga", -2.92, 1.44, -2.92], ["Ga", -0.01, -4.44, 0.0], ["As", -1.42, -0.18, 4.24]], "-1": [["As", -0.63, 2.0, 1.86], ["As", -0.92, -1.82, -1.93], ["As", 2.37, -1.13, 1.42], ["As", 2.33, 1.51, -1.21], ["Ga", -1.93, -2.77, 0.08], ["Ga", -1.9, 0.19, -2.87], ["Ga", -1.86, 0.26, 3.01], ["Ga", -1.87, 3.15, 0.12], ["As", -3.21, -1.19, 1.5], ["As", -3.2, 1.62, -1.31], ["Ga", 1.11, -2.58, 2.89], ["Ga", 1.12, -2.69, -2.8], ["Ga", 1.11, 3.0, -2.69], ["As", -0.39, -4.03, 1.52], ["As", -0.39, 1.64, -4.15], ["Ga", 1.1, 3.13, 3.01]], "-2": [["As", -1.5, -1.56, -1.86], ["As", -0.69, 2.14, 1.79], ["As", 2.16, -0.75, 1.75], ["As", 2.03, 1.97, -0.99], ["Ga", -2.27, -2.33, 0.32], ["Ga", -2.22, 0.64, -2.57], ["Ga", 0.71, -2.28, -2.56], ["Ga", -2.1, 0.74, 3.16], ["Ga", 0.8, -2.16, 3.16], ["As", -3.52, -0.76, 1.76], ["As", -0.7, -3.59, 1.76], ["Ga", -2.11, 3.5, 0.42], ["Ga", 3.55, -2.18, 0.42], ["As", -3.53, 2.07, -1.05], ["Ga", 0.77, 3.42, -2.44], ["As", 2.14, -3.6, -1.05]]}}}, "notes": {"on all the methods": ["Charges from +2 to −2 were calculated, in a supercell of 64 atoms whose images lie 11.3 Å apart. There, at one mean-value k-point, away from Γ, VASP relaxed 75 defect structures with PBEsol, and then, with r²SCAN, the best at each charge that the defect held. A relaxation stops, often at its first step in the second functional, once it is predicted to gain under 4 meV more in the first or 8 meV in the second (16 after its first step), and that gain is counted. One that runs out of steps may have up to 50 meV left. The size correction (after Kumagai and Oba) uses a static permittivity of 13.1. Of the structures in PBEsol, 48 began from random distortions, at charges of +1, 0, −1 and −2. Where PBEsol left other forms near the best there, the lowest few were relaxed in r²SCAN too. Last, seven in PBEsol began from the best structure of a nearby charge. That stage found no clearly lower state that is counted.", "With r²SCAN, VASP also ran the states that are stable or nearly so in a larger supercell, of 128 atoms whose images lie 16.0 Å apart, but at a charge of 0, a filled level lies too near an empty one there to be sure that it holds its electrons. So they all keep the first cell's energies, of which that state's is less sure than usual.", "This K has no valence electron left to give once the defect's charge is −2, so at 0 the further holes are on the host's atoms.", "Only the nearest neighbours are listed, so longer bonds may be left out.", "Every value leaves out spin–orbit coupling, which in r²SCAN narrows the host's gap by 0.10 eV (10%).", "The host was relaxed with its symmetry kept. On a coarser k-mesh that both codes took, VASP's gap with the supercell's PAW files differs from our DFT code's in HSE06 by −0.015 eV (−1.0%), and in DD-RSH-CAM by −0.066 eV (−3.8%). The conduction-band bottom is set by our DFT code's gap, so depths below it from VASP's cells would change by as much against VASP's own.", "DD-RSH-CAM's share of exact exchange comes from the electronic permittivity in r²SCAN, and wasn't made self-consistent. Fitted to the screening in the random-phase approximation on r²SCAN's bands, its inverse range is 1.20 Å⁻¹.", "The search can still miss a lower structure. In 91 settled defects of a random sample, twelve further random starting structures at each charge that they held lowered the least energy at some Fermi level by over 0.1 eV in 11, in r²SCAN's first supercell. The median of those falls was 0.4 eV (17% of the gap), and the largest 1.9 eV. Counting unstable charges too, 27 of 424 states fell by over 0.1 eV. This record's values include no such further random structures.", "These energies are the first supercell's alone, at one k-point. ", "To scale any error here, 0.1 eV is 6.7% of this crystal's gap in HSE06. The tests and other runs of ours that the methods' notes cite mostly used earlier builds of the programs."], "on r²SCAN": ["Aligned by the mean electrostatic potential, HSE06's valence-band top lies 0.17 eV below r²SCAN's, and its conduction-band bottom 0.25 eV above r²SCAN's, whose gap is 1.06 eV with the supercell's settings. Unless it is said below, a deep level stays put while those edges move, so its depth changes by that edge's shift.", "Where one more hole or electron leaves the structure and the other spins much as they were, the number of such carriers that are taken to move with their band edge grows by at most one, and beyond the stable charges it doesn't fall. ", "The level (0/−1) isn't settled, since if the localised hole comes out too deep, it comes out too near the valence band. The crossing (0/−2) doesn't depend on that, and lies 0.79 eV above the valence-band top. At the level (−1/−2) the hole is localised on and around one As (one with 3 Ga and 1 K neighbours). Its energy is taken from the orbital that it empties, in the distorted cell with that orbital filled, since r²SCAN would spread it out, and moves with the valence-band top from r²SCAN to HSE06. In our tests holes that spread this far over their neighbours came out 0.2 to 0.3 eV too deep in a cell of the usual size. No positive state was found to be stable in the gap (though the crossing (+1/0) lies only 0.05 eV inside the valence band).", "At a charge of −2, it has 4 As at 2.86 to 3.00 Å and 2 Ga at 3.26 to 3.46 Å, where Al had 4 As at 2.45 Å, and lies 1.0 Å off the site, and one As atom has moved 1.3 Å away from the defect's site. At a charge of 0, it has 4 As at 2.82 to 3.11 Å and 4 Ga at 3.42 Å, where Al had 4 As at 2.45 Å, and lies 1.2 Å off the site, and 2 As atoms have moved 0.8 Å away from the defect's site. At a charge of −1 the defect has the localised hole. 27% of its orbital is on one As, with 24% on another As, 5.4 Å away. The first As's 3 bonds to Ga, of 2.43 Å, change by between −0.04 and +0.01 Å, and its bond to K, of 2.86 Å, shortens by 0.05 Å. The As moves 0.34 Å relative to those neighbours.", "At a charge of +2 it or the atoms near it can rearrange, but the best such structure that was found misses being stable by 0.63 eV where it comes nearest: it has 4 As at 2.92 to 3.17 Å and 3 Ga at 3.35 to 3.39 Å, where Al had 4 As at 2.45 Å, and lies 1.0 Å off the site.", "These energies put the crystal 2 meV per atom above its competing phases of other formulas, which is within the functional's error, so it is taken as level with them, which narrows the chemical potentials' range or fixes them.", "The following capture's numbers are only for information, and aren't settled, since the carrier is loosely trapped, and in an earlier test in GaN such a one's emission came out 0.8 eV too low, or 23% of its gap. At a charge of −1 the defect can capture an electron from the conduction-band bottom, which frees 0.59 eV. The atoms then move, by 7.0 amu^½ Å in mass-weighted distance, and give 0.40 eV to phonons, so the emission peaks at 0.18 eV. Of that relaxation, 0.03 eV is the correction for the cell's size, mostly for the ions' polarisation beyond it. The motion and its forces are only those within the cell. By the forces that set off that motion, the phonons' mean energy is 14 meV, and so the Huang–Rhys factor is 29. That makes the band 0.18 eV wide at half its height in the cold, and 0.34 eV at 300 K. The two states' parabolas cross 0.02 eV up, which is the classical barrier to capture without light. Any error in HSE06's gap passes into these energies.", "These numbers aren't settled, and are only for information. Counted from the valence-band top, the runs put the level (0/−1) at 0.67 eV.", "The supercell's shape and volume were held, and the strain around this K reaches its images, so the formation energies may be too high or too low.", "At a charge of +1, where it isn't stable, the last carriers may be the band's own, which only so small a cell holds near the defect. The charge −1 is stable by only 0.11 eV, which is within this method's error, so it may not be stable at all.", "The chemical potentials rest on energies at 0 K in r²SCAN, by our DFT code, of the elements, the host and any competing phases, each relaxed within its symmetry and searched for lower magnetic states in small cells. Those phases were picked from lists of known and predicted crystals by earlier calculations and learned potentials' estimates, so one may have been missed. Unmeasured cells that seem to be only the host with a little of the guest weren't counted.", "The potentials depend on a compound of which our lists have no measured structure. If it isn't really so stable, the defect would usually cost less."], "on HSE06": ["Our DFT code then relaxed the perfect cell and seven of the defect's structures in HSE06, on the same lattice. The perfect cell's atoms hardly moved. The valence-band top and the gap of 1.48 eV are HSE06's by our DFT code for the crystal's own cell, whose atoms were relaxed likewise, but on a k-mesh and with its symmetry kept. That hardly changed the gap.", "At each structure's end our DFT code searched for a lower electronic state, with the net spin free. The atoms were held in that search, so it can miss a state that is lower only once they have moved. At a charge of 0 the state that counts is that search's, with opposed moments and no net spin, and lies 0.11 eV below the state with no net spin from which the search began, which is part of its gain on relaxing.", "At a charge of +1 the defect was also relaxed from this hybrid's state at a charge of 0, with a further hole put on another As nearby, which gave no clearly lower state with that hole trapped.", "As the Fermi level rises through the gap, the defect's charge goes from 0 to −1, then −2. (0/−1) lies 0.71 eV above the valence-band top and 0.77 eV below the conduction-band bottom. (−1/−2) lies 0.82 eV above the valence-band top and 0.66 eV below the conduction-band bottom. No positive state was found to be stable in the gap (though the crossing (+1/0) lies only 0.03 eV inside the valence band).", "Counting from the valence-band top, the study from r²SCAN's energies, in the same gap, has (0/−1) unsettled at 0.67 eV; (−1/−2) at 0.90 eV. That study's energy at a charge of −1 isn't plain r²SCAN's, whose self-interaction tends to spread a carrier. The trapped hole's energy is taken from its orbital, as calculated in the same structure without that carrier.", "At a charge of −2, it has 4 As at 2.87 to 2.99 Å and 3 Ga at 3.28 to 3.49 Å, where Al had 4 As at 2.45 Å, and lies 1.0 Å off the site, and one As atom has moved 1.4 Å away from the defect's site. At a charge of −1, with one unpaired electron and 54% of the atoms' spin on two As, it has 4 As at 2.80 to 3.01 Å and 1 Ga at 3.39 Å, where Al had 4 As at 2.45 Å, and lies 1.0 Å off the site, and one As atom has moved 1.0 Å away from the defect's site. At a charge of 0, it has 4 As at 2.82 to 3.05 Å, where Al had 4 As at 2.45 Å, and lies 1.1 Å off the site, and 2 As atoms have moved 0.8 Å away from the defect's site.", "At a charge of +2 it can rearrange, but the best such structure that was found misses being stable by 0.22 eV where it comes nearest: it has 4 As at 2.94 to 3.11 Å and 3 Ga at 3.39 to 3.42 Å, where Al had 4 As at 2.45 Å, and lies 1.0 Å off the site.", "The defect's own relaxation in HSE06 gained 0.02 eV at +2, 0.04 eV at +1, 0.13 eV at 0, 0.01 eV at −1 and 0.01 eV at −2. With self-interaction taken out, the study in r²SCAN traps a hole 0.90 eV from the valence-band top, at a charge of −1. Methods can differ by half an eV or more on such a carrier, even on one structure.", "At a charge of 0 the defect can capture an electron from the conduction-band bottom, which frees 0.77 eV. The atoms then move, by 4.1 amu^½ Å in mass-weighted distance, and give 0.10 eV to phonons, so the emission peaks at 0.67 eV. By the forces that set off that motion, the phonons' mean energy is 22 meV. That makes the band 0.11 eV wide at half its height in the cold, and 0.18 eV at 300 K. The two states' parabolas cross 1.1 eV up, which is the classical barrier to capture without light. Any error in HSE06's gap passes into these energies. Stiff modes rule the phonons' mean energy, and far softer ones the atoms' motion, so that Huang–Rhys factor can't be trusted. This hybrid's light, as it's calculated here, wasn't checked against measurement. This capture's relaxation rests on one k-point in the first supercell, and has no usable check on more. ", "The charge −1 is stable by only 0.05 eV, which is within this method's error, so it may not be stable at all.", "The search can miss holes that are trapped on separate anions, and the hybrid was given a further start for them only where its notes say so, on one choice of atoms. So a state with several holes may lie lower than any here, by some tenths of an eV or more, which would move or add levels on the valence band's side."], "on DD-RSH-CAM": ["Our DFT code then relaxed the perfect cell and seven of the defect's structures in DD-RSH-CAM, on the same lattice. The perfect cell's atoms moved by up to 0.01 Å, which gained 0.00 eV, and the defect's structures were given the same moves beforehand. The valence-band top and the gap of 1.71 eV are DD-RSH-CAM's by our DFT code for the crystal's own cell, whose atoms were relaxed likewise, but on a k-mesh and with its symmetry kept. That hardly changed the gap. DD-RSH-CAM's share of exact exchange falls from 100% at short range to 9% at long range, which is the inverse of the crystal's electronic permittivity, and is half way between at 0.4 Å.", "A carrier is widely spread in the hybrid. In so small a cell such a hole's exchange with itself and the size correction tend to make its level too deep, and it may really be shallow. The levels beside a charge of +1 aren't settled.", "A charge of +1 isn't counted, since its last carriers are probably the band's own, which only so small a cell holds near the defect.", "At each structure's end our DFT code searched for a lower electronic state, with the net spin free. The atoms were held in that search, so it can miss a state that is lower only once they have moved. At a charge of 0 the state that counts is that search's, with opposed moments and no net spin, and lies 0.06 eV below the state with no net spin from which the search began, which is part of its gain on relaxing.", "At a charge of +1 the defect was also relaxed from this hybrid's state at a charge of 0, with a further hole put on another As nearby, which gave no clearly lower state with that hole trapped.", "As the Fermi level rises through the gap, the defect's charge seems to go from +1 to 0, then −1, then −2. (+1/0) isn't settled, and came out 0.05 eV above the valence-band top and 1.66 eV below the conduction-band bottom. (0/−1) lies 0.75 eV above the valence-band top and 0.96 eV below the conduction-band bottom. (−1/−2) lies 0.88 eV above the valence-band top and 0.83 eV below the conduction-band bottom.", "Counting from the valence-band top, the study from r²SCAN's energies, in HSE06's gap of 1.5 eV, has (0/−1) unsettled at 0.67 eV; (−1/−2) at 0.90 eV. That puts (−1/−2) 0.59 eV below HSE06's conduction-band bottom. That study's energy at a charge of −1 isn't plain r²SCAN's, whose self-interaction tends to spread a carrier. The trapped hole's energy is taken from its orbital, as calculated in the same structure without that carrier.", "At a charge of −2, it has 4 As at 2.86 to 2.98 Å and 3 Ga at 3.27 to 3.48 Å, where Al had 4 As at 2.44 Å, and lies 1.0 Å off the site, and one As atom has moved 1.4 Å away from the defect's site. At a charge of −1, with one unpaired electron and 55% of the atoms' spin on two As, it has 4 As at 2.80 to 3.00 Å and 1 Ga at 3.38 Å, where Al had 4 As at 2.44 Å, and lies 1.0 Å off the site, and one As atom has moved 1.0 Å away from the defect's site. At a charge of 0, it has 4 As at 2.82 to 3.07 Å and 4 Ga at 3.44 Å, where Al had 4 As at 2.44 Å, and lies 1.2 Å off the site, and 2 As atoms have moved 0.8 Å away from the defect's site. At a charge of +1, with one unpaired electron and 50% of the atoms' spin on three As, it has 4 As at 2.83 to 3.12 Å and 2 Ga at 3.41 Å, where Al had 4 As at 2.44 Å, and lies 1.2 Å off the site, and 2 As atoms have moved 0.8 Å away from the defect's site.", "At a charge of +2 it can rearrange, but the best such structure that was found misses being stable by 0.13 eV where it comes nearest: it has 4 As at 2.94 to 3.10 Å and 3 Ga at 3.37 to 3.40 Å, where Al had 4 As at 2.44 Å, and lies 1.0 Å off the site.", "The defect's own relaxation in DD-RSH-CAM gained 0.03 eV at +2, 0.02 eV at +1, 0.08 eV at 0, 0.01 eV at −1 and 0.01 eV at −2. At a charge of +1 a carrier has a wide orbital, which in so small a cell gains up to 0.15 eV too much by exchange with itself, so it may be bound that much less. With self-interaction taken out, the study in r²SCAN traps a hole 0.90 eV from the valence-band top, at a charge of −1. Methods can differ by half an eV or more on such a carrier, even on one structure.", "At a charge of −1 the defect can capture an electron from the conduction-band bottom, which frees 0.83 eV. The atoms then move, by 7.1 amu^½ Å in mass-weighted distance, and give 0.41 eV to phonons, so the emission peaks at 0.42 eV. Of that relaxation, 0.03 eV is the correction for the cell's size, mostly for the ions' polarisation beyond it. The motion and its forces are only those within the cell. By the forces that set off that motion, the phonons' mean energy is 14 meV, and so the Huang–Rhys factor is 29. That makes the band 0.18 eV wide at half its height in the cold, and 0.35 eV at 300 K. The two states' parabolas cross 0.11 eV up, which is the classical barrier to capture without light. Any error in DD-RSH-CAM's gap passes into these energies. Stiff modes rule the phonons' mean energy, so the Huang–Rhys factor is a lower bound. This hybrid's light, as it's calculated here, wasn't checked against measurement. This capture's relaxation rests on one k-point in the first supercell, and has no usable check on more. ", "The charge −1 is stable by only 0.07 eV, which is within this method's error, so it may not be stable at all.", "The search can miss holes that are trapped on separate anions, and the hybrid was given a further start for them only where its notes say so, on one choice of atoms. So a state with several holes may lie lower than any here, by some tenths of an eV or more, which would move or add levels on the valence band's side."]}, "run_times": ["HSE06 single point, with a search for lower states, in our DFT code, 2 runs (64 atoms): 180 to 969 s each on 8 vCPUs (AMD EPYC, Intel Xeon).", "HSE06 relaxation, with a search for lower states, in our DFT code, 9 runs (64 atoms): 117 to 1,574 s each on 8 vCPUs (AMD EPYC, Intel Xeon).", "HSE06 band edges of the host in our DFT code, 2 runs (16 atoms): 17 to 40 s each on 16 vCPUs (AMD EPYC, Intel Xeon).", "HSE06 relaxation of the host's own cell in our DFT code (16 atoms): 37 s on 16 vCPUs (Intel Xeon).", "DD-RSH-CAM single point, with a search for lower states, in our DFT code, 2 runs (64 atoms): 125 to 259 s each on 8 vCPUs (AMD EPYC).", "DD-RSH-CAM relaxation, with a search for lower states, in our DFT code, 8 runs (64 atoms): 169 to 2,251 s each on 8 vCPUs (AMD EPYC, Intel Xeon).", "DD-RSH-CAM band edges of the host in our DFT code (16 atoms): 20 s on 16 vCPUs (AMD EPYC).", "DD-RSH-CAM relaxation of the host's own cell in our DFT code (16 atoms): 61 s on 8 vCPUs (AMD EPYC).", "DD-RSH-CAM band edges of the host in our DFT code (16 atoms): 48 s on 8 vCPUs (AMD EPYC).", "HSE06 single point of a reference in our DFT code, 2 runs (1 atoms): 9 to 11 s each on 8 vCPUs (AMD EPYC).", "r²SCAN single point, with a search for lower states, in our DFT code, 4 runs (64 atoms): 52 to 924 s each on 8 vCPUs (AMD EPYC, Intel Xeon).", "r²SCAN single point of a reference in our DFT code, 2 runs (1 atoms): 2 to 6 s each on 8 vCPUs (AMD EPYC, Intel Xeon)."]}